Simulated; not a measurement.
{"formula": "Pd15PtIn4", "space_group": "P4/mmm", "property": "relaxed structure and formation energy", "method": {"name": "r²SCAN", "program": "dft", "known_error": "On alloys and other crystals with few anions or none in our tests, it missed measured formation enthalpies by 0.05 eV per atom and volumes by 1.5% on average. Its competing phases and elements may have used any of our builds. Put on one zero, their energies agreed within 0.13 meV per atom in nine of ten, but about one magnetic run in fifty ended in another state."}, "notes": ["A learned potential took the relaxation's first steps, and DFT finished it. No distortion of lower symmetry was looked for, except any that an order of spins or orbitals brings, so the crystal may be unstable against one.", "The values with spin–orbit coupling rest on a further run, with no atom moved. All the others leave it out.", "The hull is built from a list of measured and predicted phases of these elements, in the same method. Most of those were relaxed by a learned potential and then loosely by DFT, which in a few left the potential's cell as it was.", "In our tests the cohesive energies of 22 transition metals missed by 0.4 eV per atom on average, and a compound carries its elements' errors in proportion.", "The states at the Fermi level are averaged over about 0.1 eV.", "A label such as Pd1 counts that element's sites, in the structure's order.", "The formation energy is relative to fcc Pd (ferromagnetic in r²SCAN, unlike the real metal; the moments lower that metal by about 10 meV per Pd atom), fcc Pt and tetragonal In.", "Our list of phases has no other structure of this formula, so none was compared."], "structure": {"cell": {"a": 3.976, "c": 19.949}, "sites": [["Pd", "1a", 0, 0, 0], ["Pd", "2e", 0, 0.5, 0.5], ["Pd", "2g", 0, 0, 0.1961], ["Pd", "2g", 0, 0, 0.3983], ["Pd", "4i", 0, 0.5, 0.0971], ["Pd", "4i", 0, 0.5, 0.2974], ["Pt", "1c", 0.5, 0.5, 0], ["In", "2h", 0.5, 0.5, 0.1974], ["In", "2h", 0.5, 0.5, 0.3992]], "relaxed_in": "r²SCAN", "before_relaxation": {"source": "a calculated one from the Alexandria database", "space_group": "P4/mmm", "cell": {"a": 4.008, "c": 20.207}, "sites": [["Pd", "1a", 0, 0, 0], ["Pd", "2e", 0, 0.5, 0.5], ["Pd", "2g", 0, 0, 0.1963], ["Pd", "2g", 0, 0, 0.3985], ["Pd", "4i", 0, 0.5, 0.097], ["Pd", "4i", 0, 0.5, 0.2976], ["Pt", "1c", 0.5, 0.5, 0], ["In", "2h", 0.5, 0.5, 0.1977], ["In", "2h", 0.5, 0.5, 0.3993]]}}, "values": {"formation_energy_eV_per_atom": -0.388, "energy_above_hull_meV_per_atom": 25, "cohesive_energy_eV_per_atom": 4.23, "band_gap_eV": 0.0, "states_at_fermi_level_per_eV_per_atom": 0.88, "unenhanced_sommerfeld_coefficient_mJ_per_K2_per_mol_of_atoms": 2.07, "density_g_per_cm3": 11.85, "volume_Å3_per_atom": 15.77, "magnetic_order": "none", "formation_energy_with_spin_orbit_eV_per_atom": -0.388, "band_gap_with_spin_orbit_eV": 0.0, "states_at_fermi_level_with_spin_orbit_per_eV_per_atom": 0.89, "dimensions_of_bonding": 3, "is_polar": false, "nearest_neighbours_Å": {"Pd–Pd": 2.78, "Pd–Pt": 2.78, "Pd–In": 2.81}, "neighbours": {"Pd1": "8 Pd at 2.78 Å and 4 Pt at 2.81 Å [cuboctahedron]", "Pd2, Pd3, Pd4 and Pd6": "8 Pd at 2.80 to 2.84 Å and 4 In at 2.81 to 2.84 Å [cuboctahedron]", "Pd5": "8 Pd (2 at 2.78, 2 at 2.80 and 4 at 2.81 Å), 2 Pt at 2.78 Å and 2 In at 2.82 Å [cuboctahedron]", "Pt": "12 Pd (8 at 2.78 and 4 at 2.81 Å) [cuboctahedron]", "In1 and In2": "12 Pd at 2.81 to 2.84 Å [cuboctahedron]"}, "shortest_distances_of_other_pairs_Å": {"Pt–In": 3.94, "Pt–Pt": 3.98, "In–In": 3.98}, "lowest_mixture_of_other_formulas": [{"formula": "Pd4In", "space_group": "I4/m", "share_of_atoms": 0.833, "formation_energy_eV_per_atom": -0.414, "structure_is_from": "our own calculations"}, {"formula": "Pd2Pt3In", "space_group": "Fddd", "share_of_atoms": 0.1, "formation_energy_eV_per_atom": -0.342, "structure_is_by_analogy": true}, {"formula": "Pd3In", "space_group": "I4/mmm", "share_of_atoms": 0.067, "formation_energy_eV_per_atom": -0.503, "structure_is_from": "the Materials Project"}], "energy_above_that_mixture_meV_per_atom": 25}, "notes_on_the_results": {"notes": ["The relaxed crystal is itself among the listed phases, one from Alexandria.", "Weak moments appear on a coarse mesh of k-points, but not on the finest."]}, "run_times": {"relaxation_and_ground_state": ["The learned potential PET-MAD, first guess at the structure, which DFT may not use (20 atoms): 15 s on 4 vCPUs (AMD EPYC).", "r²SCAN single point, 20 runs (20 atoms): from 32 s (98 k-points, light settings) to 19 min (676 k-points, spin-polarised) on 4 vCPUs, summing to 50 min.", "r²SCAN single point, 3 runs (spin-polarised, light settings): from 26 s (20 atoms, 162 k-points) to 50 s (40 atoms, 81 k-points) on 16 vCPUs (AMD EPYC), summing to 1.7 min.", "r²SCAN relaxation (20 atoms, 128 k-points, spin-polarised, 4 steps): 33 s on 16 vCPUs (AMD EPYC).", "r²SCAN relaxation (20 atoms, 128 k-points, spin-polarised, 4 steps): 7.2 min on 4 vCPUs (AMD EPYC 7571).", "r²SCAN single point with band energies (20 atoms, 144 k-points, bands at 96 k-points): 54 s on 4 vCPUs (Intel Xeon 6975P-C).", "r²SCAN single point with density of states (20 atoms, 50 k-points, 400-point k-mesh for the density of states): 20 s on 4 vCPUs (AMD EPYC 9R45).", "r²SCAN+SOC single point with density of states (20 atoms, 50 k-points, 400-point k-mesh for the density of states): 55 s on 16 vCPUs (AMD EPYC).", "Together these used 4.8 vCPU-hours."]}}